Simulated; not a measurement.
{"series": "dissociative adsorption, as the crystal changes (reaction: Si₂H₆(g) → SiH₃* + SiH₃*; face: (000-1)-2×2 with metal adatoms; cover of the other sites: none; site: an adatom and the nearest rest atom)", "what_changes": "the crystal", "about": "These values are gathered from the members' own records, and the series may have further members that aren't given here. A pair of members is compared in the methods that have both. The methods disagree on it if two put it in opposite orders, each by more than any stated margin, and it's otherwise too close to tell if one is within that margin. Signs are counted likewise. A percentage is null where the mean size is within the margin. Agreement between methods doesn't show that they're right.", "quantities": [{"quantity": "the reaction energy, in eV", "methods_and_checks": ["Plane-wave PAW DFT on slabs in the DFT code, with no zero-point terms. A learned potential proposed the structures, r²SCAN+rVV10 converged them, and any other method is a single point on those. This sort of step missed our check against measurements. Against 3 measured activation energies of hydrides' and HCl's sticking on Si(001) and Ge(001), with zero-point terms added and the lowest of our mechanisms for each, r²SCAN+rVV10 was off by 0.33 eV on average (98% of their mean size), and too low in each. On the same structures the error was 0.26 eV (77%) in HSE06-D3(BJ), 0.21 eV (62%) in rev-vdW-DF2, 0.19 eV (57%) in RPBE. An apparent activation energy of sticking is only a rough measure of the saddle's energy from the gas. RPBE has no dispersion term, so can put a state that dispersion binds, as it does a large adsorbed molecule, far too high. The methods' agreement is therefore also counted without it."], "members": [{"member": "AlN, at an adatom and the nearest rest atom (bare Al and bare N)", "r²SCAN+rVV10": -3.22, "HSE06-D3(BJ)": -3.62, "rev-vdW-DF2": -3.03, "RPBE": -2.34, "ωB97M-V": -3.46}, {"member": "GaN, at an adatom and the nearest rest atom (bare Ga and bare N)", "note": "Its own record lists a doubt. Its reaction energy is for the product in which SiH₃ goes to the N rest atom and SiH₃ to the Ga adatom, and its other values are for a path on which SiH₃ goes to the Ga adatom and SiH₃ to the N rest atom.", "r²SCAN+rVV10": -3.6, "HSE06-D3(BJ)": -3.96, "rev-vdW-DF2": -3.3, "RPBE": -2.51}], "agreement": {"margin": 0.03, "all methods but RPBE": {"on_each_member's_sign": {"agree": 2, "disagree": 0}, "on_each_pair's_order": {"agree": 1, "disagree": 0}}, "all methods": {"on_each_member's_sign": {"agree": 2, "disagree": 0}, "on_each_pair's_order": {"agree": 1, "disagree": 0}}, "HSE06-D3(BJ) against r²SCAN+rVV10": {"on_each_member's_sign": {"agree": 2, "disagree": 0}, "on_each_pair's_order": {"agree": 1, "disagree": 0}, "mean_difference": -0.38, "mean_absolute_difference_as_percent_of_the_mean_size": 11.1, "mean_absolute_difference_in_changes_between_members_as_percent_of_their_mean_size": 10.5}, "rev-vdW-DF2 against r²SCAN+rVV10": {"on_each_member's_sign": {"agree": 2, "disagree": 0}, "on_each_pair's_order": {"agree": 1, "disagree": 0}, "mean_difference": 0.245, "mean_absolute_difference_as_percent_of_the_mean_size": 7.2, "mean_absolute_difference_in_changes_between_members_as_percent_of_their_mean_size": 28.9}, "RPBE against r²SCAN+rVV10": {"on_each_member's_sign": {"agree": 2, "disagree": 0}, "on_each_pair's_order": {"agree": 1, "disagree": 0}, "mean_difference": 0.985, "mean_absolute_difference_as_percent_of_the_mean_size": 28.9, "mean_absolute_difference_in_changes_between_members_as_percent_of_their_mean_size": 55.3}}}]}